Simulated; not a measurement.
{"formula": "Cd2Ru(CN)6", "space_group": "P-31m", "property": "band gap under pressure", "method": {"name": "r²SCAN, from cells of slightly less and more volume with the shape and atoms relaxed, at 0 K", "program": "dft", "known_error": "In our tests of r²SCAN on nine mostly stiff crystals without moments, the gap's dE/d ln V was on average 1.0 eV from the measured one and its dE/dP 7 meV per GPa, though a soft crystal's error per GPa can be many times that."}, "notes": ["The remaining notes are on the crystal's structure and ground state.", "The gap in r²SCAN is typically 20 to 30% too narrow, by our tests."], "caution": "Some of these results are doubtful; see the notes after them.", "values": {"gap_slope_with_pressure_meV_per_GPa": null, "gap_slope_with_log_volume_eV": null, "least_direct_gap_slope_with_log_volume_eV": null, "hydrostatic_bulk_modulus_GPa": 64.0}, "structure": {"cell": {"a": 6.355, "c": 6.623}, "sites": [["Cd", "2c", "1/3", "2/3", 0], ["Ru", "1b", 0, 0, 0.5], ["C", "6k", 0.2494, 0, 0.3155], ["N", "6k", 0.3846, 0, 0.1949]], "relaxed_in": "r²SCAN", "starting_structure": "a calculated one from the Open Quantum Materials Database"}, "ground_state": {"method": "r²SCAN", "program": "dft", "energy_above_hull_meV_per_atom": 133, "band_gap_eV": 3.17, "magnetic_order": "none"}, "notes_on_the_results": {"notes": ["With 2% less and more volume (steps of 0.02 in ln V), and the shape and atoms relaxed, the pressure changes by +1.30 and −1.26 GPa, which is a bulk modulus of 64.0 GPa. Each 1% of volume changes a by 0.41% and c by 0.18%.", "The r²SCAN gap changes by +33 meV when squeezed and by −43 meV when stretched. Those make no single slope. The squeezed side alone gives a dE/d ln V of −1.64 eV and the stretched side −2.16, and neither counts as a result.", "The least direct gap changes by +33 meV when squeezed and by −43 meV when stretched. Those make no single slope. The squeezed side alone gives a dE/d ln V of −1.64 eV and the stretched side −2.16, and neither counts as a result."]}, "run_times": {"this_property": ["r²SCAN relaxation in a fixed cell, 7 runs (15 atoms, 192 k-points): from 6 s (3 steps) to 14 s (5 steps) on 16 vCPUs (AMD EPYC), summing to 74 s.", "r²SCAN single point with band energies, 3 runs (15 atoms, 4×4×4 k-mesh, bands at 18 k-points): 13 s each on 4 vCPUs (AMD EPYC), summing to 39 s.", "Together these used 22 vCPU-minutes."]}}